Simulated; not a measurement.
{"formula": "Fe3PdPt12", "space_group": "P4/mmm", "property": "relaxed structure and formation energy", "method": {"name": "r²SCAN", "program": "our DFT code", "known_error": "On magnetic metals in our tests, it missed measured formation enthalpies by 0.08 eV per atom and volumes by 2% on average. Its competing phases and elements may have used any of our builds. Put on one zero, their energies agreed within 0.13 meV per atom in nine of ten, but about one magnetic run in fifty ended in another state."}, "notes": ["A learned potential took the relaxation's first steps, and DFT finished it. No distortion of lower symmetry was looked for, except any that an order of spins or orbitals brings, so the crystal may be unstable against one.", "The values with spin–orbit coupling rest on a further run, with no atom moved and the spins started along c. All the others leave it out. In our tests on six compounds, our DFT code and VASP differed by 0.01 eV per atom on average in the coupling's effect on the formation energy.", "The hull is built from a list of measured and predicted phases of these elements, in the same method. Most of those were relaxed by a learned potential and then loosely by DFT, which in a few left the potential's cell as it was.", "In our tests the cohesive energies of 22 transition metals missed by 0.4 eV per atom on average, and a compound carries its elements' errors in proportion.", "The states at the Fermi level are averaged over about 0.1 eV.", "A label such as Fe1 counts that element's sites, in the structure's order.", "The formation energy is relative to ferromagnetic bcc Fe, fcc Pd (ferromagnetic in r²SCAN, unlike the real metal; the moments lower that metal by about 10 meV per Pd atom) and fcc Pt.", "Our list of phases has no other structure of this formula, so none was compared.", "r²SCAN puts the magnetic metals Cr, Fe and Co too low in energy beside many of their compounds, so one that has been made can seem unstable, most of all where that element is among its competing phases. In our tests, the formation energies of CoSb, Co₂P, Zr₂Co, HfCo₂, FeGe, FeSi and Cr₃Si lay about 0.1 to 0.2 eV per atom above measured ones, but those of Pt's alloys with Cr or Fe (CrPt₃, FePt, FePt₃ and Fe₃Pt) lay about as far below.", "r²SCAN can give a metal moments that are too large, or that the real one lacks, and can choose the wrong order."], "structure": {"cell": {"a": 3.899, "c": 15.588}, "sites": [["Fe", "1a", 0, 0, 0], ["Fe", "2g", 0, 0, 0.2522], ["Pd", "1b", 0, 0, 0.5], ["Pt", "1c", 0.5, 0.5, 0], ["Pt", "1d", 0.5, 0.5, 0.5], ["Pt", "2h", 0.5, 0.5, 0.2472], ["Pt", "4i", 0, 0.5, 0.1239], ["Pt", "4i", 0, 0.5, 0.3699]], "relaxed_in": "r²SCAN", "before_relaxation": {"source": "a calculated one from the Alexandria database", "space_group": "P4/mmm", "cell": {"a": 3.924, "c": 15.724}, "sites": [["Fe", "1a", 0, 0, 0], ["Fe", "2g", 0, 0, 0.2514], ["Pd", "1b", 0, 0, 0.5], ["Pt", "1c", 0.5, 0.5, 0], ["Pt", "1d", 0.5, 0.5, 0.5], ["Pt", "2h", 0.5, 0.5, 0.2468], ["Pt", "4i", 0, 0.5, 0.1237], ["Pt", "4i", 0, 0.5, 0.3697]]}}, "values": {"formation_energy_eV_per_atom": -0.244, "energy_above_hull_meV_per_atom": 0, "cohesive_energy_eV_per_atom": 5.64, "band_gap_eV": 0.0, "states_at_fermi_level_per_eV_per_atom": 0.69, "unenhanced_sommerfeld_coefficient_mJ_per_K2_per_mol_of_atoms": 1.62, "density_g_per_cm3": 18.33, "volume_Å3_per_atom": 14.81, "magnetic_order": "ferromagnetic", "kind_of_order_is_decided_in_this_method": true, "net_moment_μB_per_formula_unit": 15.01, "formation_energy_with_spin_orbit_eV_per_atom": -0.227, "band_gap_with_spin_orbit_eV": 0.0, "states_at_fermi_level_with_spin_orbit_per_eV_per_atom": 0.7, "dimensions_of_bonding": 3, "is_polar": false, "nearest_neighbours_Å": {"Fe–Pt": 2.68, "Pt–Pt": 2.73, "Pd–Pt": 2.76}, "neighbours": {"Fe1 and Fe2": "12 Pt at 2.68 to 2.79 Å [cuboctahedron]", "Pd": "12 Pt (4 at 2.76 and 8 at 2.81 Å) [cuboctahedron]", "Pt1, Pt3 and Pt4": "8 Pt at 2.73 to 2.76 Å and 4 Fe at 2.74 to 2.79 Å [cuboctahedron]", "Pt2": "4 Pd at 2.76 Å and 8 Pt at 2.81 Å [cuboctahedron]", "Pt5": "2 Fe at 2.68 Å, 8 Pt (2 at 2.73, 4 at 2.76 and 2 at 2.81 Å) and 2 Pd at 2.81 Å [cuboctahedron]"}, "shortest_distances_of_other_pairs_Å": {"Fe–Pd": 3.86, "Fe–Fe": 3.9, "Pd–Pd": 3.9}, "lowest_mixture_of_other_formulas": [{"formula": "FePt3", "space_group": "Pm-3m", "share_of_atoms": 0.375, "formation_energy_eV_per_atom": -0.297, "structure_is_from": "the Materials Project"}, {"formula": "FePt5", "space_group": "Cmmm", "share_of_atoms": 0.375, "formation_energy_eV_per_atom": -0.225, "structure_is_from": "OQMD"}, {"formula": "FePd2Pt5", "space_group": "I4/mmm", "share_of_atoms": 0.25, "formation_energy_eV_per_atom": -0.191, "structure_is_from": "Alexandria"}], "energy_above_that_mixture_meV_per_atom": 0}, "run_times": {"relaxation_and_ground_state": ["The learned potential PET-OMat, first guess at the structure, which DFT may not use (16 atoms): 13 s on 4 vCPUs (AMD EPYC).", "Our DFT code, r²SCAN single point, 4 runs (16 atoms): from 17 s (32 k-points, spin-polarised) to 96 s (200 k-points, spin-polarised, light settings) on 4 vCPUs (Intel Xeon), summing to 3.5 min.", "Our DFT code, r²SCAN single point, 18 runs (spin-polarised): from 9 s (16 atoms, 243 k-points, light settings) to 2.3 min (64 atoms, 64 k-points, light settings) on 16 vCPUs, summing to 9.7 min.", "Our DFT code, r²SCAN relaxation, 2 runs (16 atoms, 196 k-points, spin-polarised, 5 steps): 17 to 19 s each on 16 vCPUs (AMD EPYC).", "Our DFT code, r²SCAN single point with band energies (16 atoms, 864 k-points, bands at 111 k-points, spin-polarised): 82 s on 16 vCPUs (Intel Xeon).", "Our DFT code, r²SCAN single point with density of states (16 atoms, 98 k-points, 784-point k-mesh for the density of states, spin-polarised): 19 s on 16 vCPUs (AMD EPYC).", "Our DFT code, r²SCAN+SOC single point with density of states (16 atoms, 98 k-points, 784-point k-mesh for the density of states): 2.2 min on 16 vCPUs (Intel Xeon).", "Together these used 4.1 vCPU-hours."]}}